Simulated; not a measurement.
{"formula": "MgHf2Ga2", "space_group": "P4/mbm", "property": "relaxed structure and formation energy", "method": {"name": "r²SCAN", "program": "dft", "known_error": "On alloys and other crystals with few anions or none in our tests, it missed measured formation enthalpies by 0.05 eV per atom and volumes by 1.5% on average. Its competing phases and elements may have used any of our builds. Put on one zero, their energies agreed within 0.13 meV per atom in nine of ten, but about one magnetic run in fifty ended in another state."}, "notes": ["A learned potential took the relaxation's first steps, and DFT finished it. No distortion of lower symmetry was looked for, except any that an order of spins or orbitals brings, so the crystal may be unstable against one.", "The values with spin–orbit coupling rest on a further run, with no atom moved. All the others leave it out.", "The hull is built from a list of measured and predicted phases of these elements, in the same method. Most of those were relaxed by a learned potential and then loosely by DFT, which in a few left the potential's cell as it was.", "In our tests the cohesive energies of 22 transition metals missed by 0.4 eV per atom on average, and a compound carries its elements' errors in proportion.", "The states at the Fermi level are averaged over about 0.1 eV.", "The formation energy is relative to hcp Mg, hcp Hf and α-Ga.", "Our list of phases has no other structure of this formula, so none was compared."], "values": {"formation_energy_eV_per_atom": -0.445, "energy_above_hull_meV_per_atom": 38, "cohesive_energy_eV_per_atom": 4.47, "band_gap_eV": 0.0, "states_at_fermi_level_per_eV_per_atom": 0.33, "unenhanced_sommerfeld_coefficient_mJ_per_K2_per_mol_of_atoms": 0.77, "density_g_per_cm3": 9.27, "volume_Å3_per_atom": 18.66, "magnetic_order": "none", "formation_energy_with_spin_orbit_eV_per_atom": -0.445, "band_gap_with_spin_orbit_eV": 0.0, "states_at_fermi_level_with_spin_orbit_per_eV_per_atom": 0.33, "dimensions_of_bonding": 3, "is_polar": false, "nearest_neighbours_Å": {"Ga–Ga": 2.46, "Hf–Ga": 2.74, "Mg–Ga": 2.76}, "neighbours": {"Mg": "4 Ga at 2.76 Å and 8 Hf at 3.21 Å [distorted cuboctahedron]", "Hf": "6 Ga (2 at 2.74 and 4 at 2.87 Å), 4 Mg at 3.21 Å and 5 Hf (1 at 3.48 and 4 at 3.63 Å)", "Ga": "1 Ga at 2.46 Å, 6 Hf (2 at 2.74 and 4 at 2.87 Å) and 2 Mg at 2.76 Å"}, "shortest_distances_of_other_pairs_Å": {"Mg–Mg": 3.84}, "lowest_mixture_of_other_formulas": [{"formula": "HfGa", "space_group": "I4_1/amd", "share_of_atoms": 0.8, "formation_energy_eV_per_atom": -0.604, "structure_is_by_analogy": true}, {"formula": "Mg", "share_of_atoms": 0.2}], "energy_above_that_mixture_meV_per_atom": 38}, "structure": {"cell": {"a": 6.973, "c": 3.838}, "sites": [["Mg", "2a", 0, 0, 0], ["Hf", "4h", 0.1766, 0.6766, 0.5], ["Ga", "4g", 0.3754, 0.8754, 0]], "relaxed_in": "r²SCAN", "before_relaxation": {"source": "a calculated one from the Alexandria database", "space_group": "P4/mbm", "cell": {"a": 7.021, "c": 3.852}, "sites": [["Mg", "2a", 0, 0, 0], ["Hf", "4h", 0.1761, 0.6761, 0.5], ["Ga", "4g", 0.3748, 0.8748, 0]]}}, "notes_on_the_results": {"notes": ["The HfGa in the mixture lies 29 meV per atom below a measured form, which is in space group Pbcm (COD 1522450).", "No lower state came from starting with parallel spins."]}, "run_times": {"relaxation_and_ground_state": ["The learned potential PET-MAD, first guess at the structure, which DFT may not use (10 atoms): 10 s on 4 vCPUs (AMD EPYC).", "r²SCAN single point, 5 runs (10 atoms): from 7 s (48 k-points, spin-polarised) to 15 s (450 k-points) on 4 vCPUs (AMD EPYC), summing to 54 s.", "r²SCAN relaxation (10 atoms, 192 k-points, 4 steps): 20 s on 4 vCPUs (AMD EPYC).", "r²SCAN relaxation (10 atoms, 450 k-points, 4 steps): 11 s on 16 vCPUs (AMD EPYC).", "r²SCAN single point with band energies (10 atoms, 224 k-points, bands at 138 k-points): 7 s on 16 vCPUs (AMD EPYC).", "r²SCAN single point with density of states (10 atoms, 108 k-points, 864-point k-mesh for the density of states): 17 s on 4 vCPUs (AMD EPYC).", "r²SCAN+SOC single point with density of states (10 atoms, 108 k-points, 864-point k-mesh for the density of states): 12 s on 16 vCPUs (AMD EPYC).", "Together these used 15 vCPU-minutes."]}}